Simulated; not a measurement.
{"property": "migration barrier of a dopant or an impurity", "host": "Ta", "host_structure": "bcc", "guest": "Ag", "defect": "Ag on a site of Ta, paired with a vacancy of Ta", "definition": "The highest point of the lowest path that was found on which the guest can travel without end in at least one direction, counted from the defect's lowest form (a form is a relaxed local minimum). As for diffusion in equilibrium, the path needn't pass through that form, though a guest that starts there has to get out of it first. Only paths on which the vacancy stays within 4.7 Å of the guest's site count, so the path has any way that the vacancy needs round the guest as well as their exchange. It leaves out the energy to form the vacancy.", "method": "Plane-wave PAW DFT in our DFT code, on the host's r²SCAN lattice, with the supercell fixed and all atoms free. Forms were relaxed from many starts and joined by climbing-image elastic bands, in r²SCAN at 420 eV, in 128 sites with 2×2×2 k-points. In all it took 8 relaxations and 9 bands in r²SCAN. r²SCAN's barrier is from single points on the deciding structures, at 520 eV with 4×4×4 k-points. It has no spin polarisation. There is no zero-point, thermal, spin–orbit or added dispersion term.", "known_errors": "r²SCAN missed 10 measured activation energies of solutes in Cu and Al by 0.23 eV on average (at worst 0.56 too low). No other host was checked. The search can miss a lower form or path. A second one, with other random starts and twice the effort, moved 3 of 97 barriers by over 0.1 eV. VASP, on the same structures, came within 0.02 eV of 18 r²SCAN barriers of closed-shell defects in hosts with a gap, on average, and 0.11 at worst.", "migration_barrier_eV": {"r2SCAN": 1.12}, "r2SCAN_barrier_is_for_travel": "in all three dimensions", "highest_hop_in_which_the_guest_moves": {"top_over_the_lowest_form_eV": {"r2SCAN": 1.12}, "top_over_its_own_lower_end_in_r2SCAN_as_relaxed_eV": 0.95}, "diffusion_by_thermal_vacancies": {"about": "The activation energy is the formation energy, less the binding (positive if they attract), plus the migration barrier, all in r²SCAN.", "r2SCAN_vacancy_formation_eV": 3.05, "r2SCAN_binding_of_the_lowest_pair_eV": 0.24, "r2SCAN_activation_energy_eV": 3.93}, "directions": {"about": "These are r²SCAN's as relaxed, and those by extent count from form A. Directions and planes are in the conventional cell, and stand for their equivalents, which together may span more dimensions than one path does. All but the lowest had a lighter search, and so are upper bounds.", "r2SCAN_barriers_by_extent_of_travel_eV": {"in all three dimensions": 1.15}}, "path": {"about": "Structures and energies here are r²SCAN's as relaxed, before the final single points, and energies count from form A. A letter stands for all of a form's copies by symmetry, and a hop may be taken either way. Up to five of the lowest forms are listed, with those on the path. Other atoms than those named may lie well off their sites.", "forms": {"A": {"r2SCAN_energy_eV": 0.0, "is": "Ag on a site of Ta, with a site of Ta empty 3.3 Å from its own. Nearest to the guest are 8 Ta at 2.88 to 2.90 Å and 5 Ta at 3.27 to 3.29 Å."}, "B": {"r2SCAN_energy_eV": 0.2, "is": "Ag on a site of Ta, with a site of Ta empty 2.9 Å from its own. Nearest to the guest are 7 Ta at 2.90 to 2.93 Å and 6 Ta at 3.22 to 3.34 Å."}, "C": {"r2SCAN_energy_eV": 0.29, "is": "Ag on a site of Ta, with a site of Ta empty 4.7 Å from its own. Nearest to the guest are 8 Ta at 2.90 to 2.96 Å and 6 Ta at 3.30 to 3.34 Å."}}, "hops": [{"hop": 1, "between": ["B", "A"], "largest_moves": "Ta by 2.6 Å", "r2SCAN_energies_along_it_eV": [0.2, 0.39, 0.78, 0.98, 0.73, 0.25, 0.0]}, {"hop": 2, "between": ["B", "B"], "largest_moves": "Ag by 2.8 Å", "r2SCAN_energies_along_it_eV": [0.2, 0.45, 0.98, 1.15, 1.12, 0.73, 0.37, 0.2], "is_the_highest": true}], "a_sequence_of_hops_that_repeats": [1, 2, 1], "at_the_highest_saddle": "Nearest to the guest are 6 Ta at 2.82 Å and at least 6 Ta at 3.45 Å."}, "r2SCAN_as_relaxed_by_sites_in_the_supercell_eV": {"128": 1.15}, "structures": {"about": "The cells are the host's r²SCAN ones. The atoms are those within 4.5 Å of the guest, in Å from it, as r²SCAN relaxed them. The saddle needn't lie beside the lowest form.", "space_group": "Im-3m (229)", "conventional_cell_ang": [[3.305, 0.0, 0.0], [0.0, 3.305, 0.0], [0.0, 0.0, 3.305]], "supercell_ang": [[0.0, 13.219, 0.0], [13.219, 0.0, 0.0], [0.0, 0.0, -13.219]], "lowest_form": ["Ag 0.00 0.00 0.00", "Ta -1.62 -1.68 1.69", "Ta -1.62 1.69 -1.69", "Ta -1.62 -1.68 -1.69", "Ta -1.62 1.69 1.69", "Ta 1.81 1.60 1.60", "Ta 1.81 -1.60 1.60", "Ta 1.81 -1.60 -1.60", "Ta 1.81 1.60 -1.60", "Ta -3.27 0.00 0.00", "Ta 0.06 0.00 -3.29", "Ta 0.06 -3.29 0.00", "Ta 0.06 3.29 0.00", "Ta 0.06 0.00 3.29"], "highest_saddle": ["Ag 0.00 0.00 0.00", "Ta -2.58 0.81 -0.81", "Ta -0.81 -0.81 -2.58", "Ta 0.81 0.81 2.58", "Ta 0.81 -2.58 -0.81", "Ta -0.81 2.58 0.81", "Ta 2.58 -0.81 0.81", "Ta 0.76 -2.38 2.38", "Ta -2.38 0.77 2.38", "Ta 2.38 2.38 0.76", "Ta -2.38 -2.38 -0.77", "Ta 2.38 -0.76 -2.38", "Ta -0.76 2.38 -2.38", "Ta -2.39 -2.39 2.39", "Ta 2.39 2.39 -2.39", "Ta -0.81 -0.81 4.20", "Ta -0.81 -4.20 0.81", "Ta 4.20 0.81 -0.81", "Ta -4.20 -0.81 0.81", "Ta 0.81 4.20 -0.81", "Ta 0.81 0.81 -4.20"]}, "warnings_in_any_run_including_those_set_aside": {"cutoff_below_recommended": "The cutoff of 420 eV is below the recommended 500 eV."}, "run_times": ["a stretch of the search, which is many r²SCAN relaxations and elastic bands, in our DFT code (127 atoms): 6,397 s on 32 vCPUs (AMD EPYC).", "r²SCAN single point, at the higher cutoff and on the finer mesh, in our DFT code, 5 runs (127 atoms): 465 to 529 s each on 16 vCPUs (AMD EPYC).", "r²SCAN relaxation and single point of a cell without the pair, in our DFT code, 3 runs (127 to 128 atoms): 562 to 767 s each on 16 vCPUs (AMD EPYC)."]}